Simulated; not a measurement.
{"film": "amorphous In–Ga oxide (In:Ga = 1:1)", "defect": "one H in an oxygen vacancy", "method": "Plane-wave PAW DFT in VASP 6.6.1, with the potentials In_d, Ga_d_GW, Zn, O and H, at 450 eV, in a periodic amorphous cell of about 72 metal atoms, made self-consistent at the one k-point (¼, ¼, ¼). Each run begins with a rough one in PBEsol, which in a charged cell gives a BRMIX warning, as it starts from neutral atoms. Every run is a single point at a structure that r²SCAN relaxed in our DFT code, in a cell that a learned potential had quenched. A defect's structure is a minimum from a search about one site. It needn't be the lowest there, nor its charge the stable one. The cell has one defect for about 100 O, and a uniform background cancels any charge. Its O are matched to the perfect film's by the least movement, which also names any vacant site, and a distance from the defect is from the nearest of that site and its H. r²SCAN and LAK are meta-GGAs, and HSE06 is a screened hybrid. A shift is a core electron's binding energy, as XPS sees it, less its element's mean in the perfect cell. An initial-state shift has no hole, and is that of the depth of r²SCAN's 1s level, for the metals too. A shift with the hole comes from the cost in total energy of taking an electron from one atom's O 1s, In 3d, Ga 2p or Zn 2p shell and out of the cell, while the valence electrons relax, without spin, and the atoms and the other core electrons are held. That cost less the 1s level's depth is set against its mean over eight O, or two atoms of that metal, drawn at random from the perfect cell, and the difference is added to the initial-state shift. A defect's cell is aligned with the perfect one on the levels of the half of the atoms that lie furthest from the defect. The atoms described are any hydroxyl's O, the nearest metal to any H on metal and, where electrons are trapped, the nearby metal or pair of metals whose spheres gain most s electrons in r²SCAN. Beside an H, those must also match the metals that hold the electrons in our DFT code. If that leaves no O or no metal, the most changed one is added, which is that within 4 Å whose 1s level the defect moves most, up or down. In, Ga and Zn count as bonded to O within 2.65, 2.35 and 2.5 Å, and to H within 2.45, 2.2 and 2.25, and H to O within 1.3.", "film's_making": "The film is modelled by 8 cubic, periodic and stoichiometric cells of 180 atoms, with no surface and no hydrogen of their own. A learned potential cooled each from a melt, at 10 K/ps from 1,900 to 700 K, at no pressure. r²SCAN relaxed the cells to zero pressure, though a cube keeps a shear stress of about 1 GPa, and aged them: it put a vacancy (neutral, and +2) or a proton at each O, or a hydride beside each metal atom, relaxed, undid that and relaxed again, and kept any form that was over 0.04 eV lower with no O–O or metal–metal bond. A wider search can still find lower ones. A sputtered or ALD film isn't made so, and its structure may differ.", "known_errors": "An initial-state shift can have the wrong sign beside a defect: in our first 450 or so defects, r²SCAN's hole added 0.4 to 1.0 eV at a hydroxyl, and took 0.3 to 1.0 eV from a metal with trapped electrons, 0.2 ± 0.1 from a hydride's metal and 0.1 ± 0.2 from an O beside a vacancy. Beside a charged defect that was alone, with no free carriers, the shifts would be roughly 0.2 eV higher for each positive charge and lower for each negative one, which can be 100% of them, and that isn't added. The few drawn atoms leave the zero of the shifts with a hole unsure by about 0.04 eV, or 8% of a shift of 0.5 eV. In five defects' cells, a cutoff of 600 eV or four k-points moved r²SCAN's shifts by at most 0.01 eV, or 2% of their mean size. Between gases, such shifts were within about 5% of those of PySCF with all electrons, though each metal had only two or three gases. No larger cell was tried, and no second code has repeated a film.", "lab_check": "Against hydroxyls' measured O 1s shifts in eight crystalline hydroxides and oxyhydroxides, r²SCAN's were 14% (0.16 eV) off on average, mostly too small, which passes our bar of 25%. LAK's and HSE06's were 12% off. In amorphous InGaZnO₄, ZnGa₂O₄ and ZnAl₂O₄, seven separations of O 1s from a metal's line, less the same in that metal's own oxide, were 92% (0.23 eV) off in r²SCAN, which misses that bar, though the sources themselves scatter by 0.1 to 0.3 eV. The shifts of metal–metal bonds in GaSe and InSe had the right sign and were 33% too small, but are too few for a test. No shift at a vacancy or a hydride was checked.", "series": "XPS shifts: single H atoms in oxygen vacancies in amorphous In–Ga oxide (In:Ga = 1:1)", "cell": {"name": "cell 6, site 76", "atoms_with_no_defect": "In36 Ga36 O108", "side_Å": 13.23, "film's_density_g/cm³": 6.02}, "charge": "−1", "hydrogen_is": "H on metal", "metals_about_the_vacant_site_in_the_perfect_film": "InGa2", "atoms_within_4_Å_of_the_defect_or_described_below,_by_their_numbers_in_this_cell,_xyz_in_Å": "the vacant site: 4.33 0.22 -0.20; H 179: 0.00 0.00 0.00; Ga 50: 4.98 1.35 0.77; Ga 53: 3.97 -1.34 0.26; Ga 40: 0.50 1.09 1.19; In 26: 5.06 0.32 -1.82; O 154: 2.52 -0.12 0.18; In 27: -0.23 -1.46 -1.39; Ga 58: 1.99 0.90 -1.28; O 96: 1.17 2.24 -0.27; O 112: -1.25 1.24 1.86; O 148: -2.21 -1.04 -0.88; O 175: 0.79 -0.39 2.50; O 147: 0.85 -0.03 -2.52; O 83: 0.64 -2.63 0.08; O 73: 4.48 0.81 2.47; O 89: 4.31 2.98 0.26; O 106: 3.22 1.21 -2.58; O 159: 5.65 -1.97 1.01; O 126: -1.40 1.78 -1.76; Ga 36: -2.67 0.72 -1.01; Ga 41: 1.34 -2.01 1.74; O 115: 3.67 -2.53 -1.19; O 101: -6.41 1.46 0.94; O 125: 6.59 1.61 -2.20; In 5: -1.40 -0.51 3.02; O 131: 3.12 -2.46 1.56; O 86: -6.41 -1.35 -2.03; O 81: -1.91 -2.29 1.91; O 164: 1.58 2.27 2.23; O 155: 4.61 -0.92 -3.61; In 22: -0.33 3.50 -1.10; Ga 49: -2.89 -2.38 0.25; O 160: -3.56 1.44 0.41; In 9: -0.31 1.44 -3.65", "about_this_form": ["A wider search in r²SCAN has since found a lower form at this site and charge.", "Its H is bonded as at charge +1, and metals nearby trap the two further electrons. Except in Ga-rich films with no In, such forms nearly always lie over their site's form at +1 in HSE06, even with the Fermi level at the conduction edge."], "atoms": [{"line": "O 1s of atom 147", "is": "the most changed O within 4 Å", "neighbours_(and_how_many_O_each_metal_has)": "Ga at 1.93 Å (4 O), In at 2.12 Å (4 O), In at 2.18 Å (5 O), In at 2.42 Å (6 O)", "from_the_defect_Å": 2.65, "in_the_perfect_film": "Ga at 1.99 Å (5 O), In at 2.11 Å (5 O), In at 2.13 Å (5 O), In at 2.26 Å (6 O)", "moved_from_there_Å": 0.38, "initial-state_shift_in_r²SCAN_eV": 0.64, "of_which_the_change_from_the_perfect_film_eV": 0.47, "shift_with_the_hole_eV": {"r²SCAN": 0.4, "LAK": 0.4, "HSE06": 0.42}}, {"line": "Ga 2p of atom 40", "is": "the nearest metal to an H on metal", "neighbours": "O at 1.88, 1.91, 1.98 and 1.99 Å; H at 1.69 Å; nearest metal Ga at 2.89 Å", "from_the_defect_Å": 1.69, "in_the_perfect_film": "O at 1.87, 1.88, 1.88, 2.00 and 2.05 Å; nearest metal Ga at 2.94 Å", "moved_from_there_Å": 0.14, "initial-state_shift_in_r²SCAN_eV": 0.15, "of_which_the_change_from_the_perfect_film_eV": 0.23, "shift_with_the_hole_eV": {"r²SCAN": -0.04, "LAK": -0.06, "HSE06": -0.04}}, {"line": "In 3d of atom 26", "is": "a metal with a share of the trapped electrons", "neighbours": "O at 2.04, 2.17, 2.22 and 2.44 Å; nearest metal Ga at 2.79 Å", "from_the_defect_Å": 1.78, "in_the_perfect_film": "O at 2.01, 2.07, 2.10, 2.12 and 2.51 Å; nearest metal Ga at 3.28 Å", "moved_from_there_Å": 0.41, "s_electrons_gained_in_r²SCAN": 0.12, "initial-state_shift_in_r²SCAN_eV": 0.08, "of_which_the_change_from_the_perfect_film_eV": 0.09, "shift_with_the_hole_eV": {"r²SCAN": -0.52, "LAK": -0.52, "HSE06": -0.56}}, {"line": "Ga 2p of atom 50", "is": "a metal with a share of the trapped electrons", "neighbours": "O at 1.83, 1.85 and 1.85 Å; nearest metal In at 2.79 Å", "from_the_defect_Å": 1.63, "in_the_perfect_film": "O at 1.81, 1.83, 1.83 and 1.88 Å; nearest metal Ga at 2.97 Å", "moved_from_there_Å": 0.29, "s_electrons_gained_in_r²SCAN": 0.05, "initial-state_shift_in_r²SCAN_eV": 0.01, "of_which_the_change_from_the_perfect_film_eV": 0.34, "shift_with_the_hole_eV": {"r²SCAN": -0.54, "LAK": -0.63, "HSE06": -0.53}}], "other_atoms_within_4_Å": {"columns": "the atom (and its neighbours), its distance from the defect in Å, its initial-state shift in r²SCAN, and the change in that from the perfect film, in eV", "rows": ["Ga 53 (4 O) 1.66 0.07 0.05", "O 154 (Ga2, was InGa2) 1.87 -0.41 -0.06", "In 27 (4 O and 1 H, was 5 O) 2.03 0.51 0.29", "Ga 58 (4 O, was 5 O) 2.53 0.14 0.04", "O 96 (In2Ga2) 2.54 0.43 0.26", "O 112 (InGa2) 2.56 -0.04 -0.17", "O 148 (InGa2) 2.60 0.30 0.07", "O 175 (In2Ga2) 2.65 0.72 0.04", "O 83 (InGa2) 2.71 0.35 0.16", "O 73 (In2Ga) 2.74 -0.06 0.09", "O 89 (InGa2) 2.80 -0.41 -0.02", "O 106 (In2Ga) 2.80 -0.14 -0.04", "O 159 (In2Ga) 2.83 -0.24 -0.13", "O 126 (In2Ga) 2.87 -0.27 0.15", "Ga 36 (4 O) 2.94 -0.41 0.08", "Ga 41 (4 O) 2.98 0.28 0.01", "O 115 (InGa2) 3.00 -0.01 -0.24", "O 101 (InGa2) 3.01 -0.22 -0.06", "O 125 (In3) 3.32 -0.55 -0.15", "In 5 (5 O) 3.36 0.39 -0.12", "O 131 (InGa2) 3.43 0.04 -0.26", "O 86 (In3Ga) 3.47 0.14 -0.11", "O 81 (InGa2) 3.54 0.12 0.07", "O 164 (In2Ga) 3.55 -0.19 0.01", "O 155 (In4) 3.61 0.04 -0.10", "In 22 (6 O) 3.68 -0.10 -0.08", "Ga 49 (5 O) 3.75 -0.03 0.06", "O 160 (InGa2) 3.86 -0.31 0.02", "In 9 (5 O) 3.93 0.02 0.02"]}, "initial-state_shifts_in_r²SCAN_of_the_cell's_107_O": {"mean_change_from_the_perfect_film_of_the_21_within_4_Å_eV": 0.0, "greatest_eV": {"here": 1.05, "at_the_same_sites_in_the_perfect_film": 1.14}, "number_over_+0.8_eV": {"here": 1, "at_the_same_sites_in_the_perfect_film": 1}}, "rough_addition_to_the_shifts_beside_the_defect_if_it_were_alone,_with_no_background_or_free_carriers,_as_a_point_charge_in_the_film's_calculated_static_permittivity_eV": -0.2, "mean_seconds_for_one_hole_on_16_vCPUs,_with_the_last_two_starting_from_r²SCAN's_orbitals": {"the start in PBEsol": 254, "r²SCAN": 406, "LAK": 559, "HSE06": 2740}, "run_times": ["r²SCAN ground state, with core levels and field gradients, in VASP, 2 runs (180 atoms): 664 to 886 s each on 16 vCPUs (AMD EPYC).", "single points with a core hole in r²SCAN, then LAK, then HSE06, in VASP, 4 runs (180 atoms): 2,703 to 4,902 s each on 16 vCPUs (AMD EPYC, Intel Xeon).", "LAK ground state, with core levels and field gradients, in VASP (180 atoms): 732 s on 16 vCPUs (AMD EPYC).", "HSE06 ground state, with core levels and field gradients, in VASP (180 atoms): 4,802 s on 16 vCPUs (Intel Xeon)."]}